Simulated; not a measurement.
{"material": "Rh on AlGaSb₂(001)", "family": "semiconductors under one contact", "design": {"semiconductor": "AlGaSb2", "face": "(001)", "contact": "Rh"}, "name": "Rh on AlGaSb₂(001)", "semiconductor": "AlGaSb2", "semiconductor_face": "(001)", "contact": "Rh", "contact_structure": "fcc", "contact_space_group": "Fm-3m", "spin": "none, so any magnetic order is left out", "terminating_element": null, "segregated_element": null, "method": "Periodic cells of alternating semiconductor and contact, each with two interfaces and its own orientation of the contact, which takes the strain. The learned potential PET-MAD chose each cell's endings and arrangement. Our DFT code then relaxed all but the semiconductor's middle in r²SCAN (PAW, 480 eV). A barrier joins r²SCAN's Fermi level to the bulk's HSE06 band edges through the electrostatic potential in that middle, with spin–orbit coupling in the valence edge. It and the interface energy are means of the cell's two interfaces. The interface energy is against the bulk semiconductor and the strained contact, whose strain energy is the learned potential's, at the chemical potentials given, which are in the middle of any range that is left free, and against the pure element for any added atoms. That with no reservoir has each cell at the potentials that favour it least, of those that the two crystals allow with the difference between the two mixed elements held as given. A relaxation has settled once its forces are under 0.12 eV/Å and the next step promises under 0.03 eV, or once they are under 0.35 eV/Å and two steps have gained under 0.03 eV.", "check_against_measurements": {"summary": "The calculated electron barriers were compared with 84 published values, for cleanly laid metals and a few silicides on 16 semiconductors, and their difference between two semiconductors under one contact was 0.42 eV off (root mean square), or 0.38 eV without two partly finished cases. Diamond, SiC, GaN and ZnO were then set aside, as their barriers had been 0.6 to 1.2 eV off in separate checks of changing the contact, and on the other eleven it was 0.30 eV off, against 0.58 eV for predicting none, with barriers that were 0.16 eV too low on average, and nearly 0.4 eV on ZnS, ZnTe and CdTe. The difference between two contacts on one III–V crystal was worse than predicting none, and so was that between two nitrides or other such compounds on Si or Ge. On Ge, counting a later comparison, six of the seven contacts that were calculated under 0.35 eV measure 0.49 to 0.60. The ordered alloys, InAs, GaSb, AlSb, AlP, BP, BAs, BeTe, CdSe, the polar faces of CdS, compound contacts on any of these but Si and Ge, hole barriers, interface energies and the effect of changing the face are unchecked.", "properties": {"electron barrier": {"bar": "missed, with an error in a change of 0.42 eV, against a bar of 0.40 and 1.50 for predicting no change, once two partly finished cases are counted", "least_change_taken_as_resolved": "0.45 eV"}}, "failed": {"a barrier's change between two contacts on one III–V crystal": "an error in a change of 0.22 eV, against a bar of 0.40 and 0.17 for predicting no change", "a barrier's change between two nitrides or other such compounds on Si or Ge": "an error in a change of 0.36 eV, against a bar of 0.40 and 0.26 for predicting no change"}}, "notes": ["every interface is clean and at 0 K; the search lets the outer 3 to 4 Å of each crystal mix, which for a reactive metal can take up most or all of the contact, as that may be only 11 Å thick", "the search is short and can miss the lowest arrangement, and the barriers have no image lowering or band bending", "the k-mesh is shifted to leave out the zone's centre, so states at a band's very edge aren't sampled; a negative barrier means that the Fermi level lies in the band, and its size is rough", "VASP supplied the band edges' small steps from the k-mesh to the true extrema, and the spin–orbit shift", "the two mixed elements' chemical potentials differ as the energies of formation of AlSb and GaSb do, or as nearly as the contact allows", "AlGaSb₂ is an ordered crystal, which stands for the alloy with equal parts", "a parent compound's calculated gap is 0.2 to 0.4 eV too narrow, so this crystal's is probably narrower than the real alloy's"], "caution": "Some of these results are doubtful; see the notes after them.", "electron_barrier_eV": 0.59, "hole_barrier_eV": 0.26, "hse06_band_gap_eV": 0.85, "interface_energy_J_per_m2": -1.59, "interface_energy_with_no_reservoir_J_per_m2": -1.39, "values_are": "means over the cells", "cells_without_a_result": 0, "barrier_standard_error_eV": 0.14, "barrier_standard_error_is": "from the 0.14 eV by which such a contact's cells usually scatter", "chemical_potentials_against_the_elements_eV": {"Al": -0.3, "Ga": -0.23, "Sb": -0.23, "Rh": 0.0}, "cells": [{"contact_face": "(100)", "contact_strains_percent": [2.6, 2.6], "area_angstrom2": 38.0, "formula": "Al12Ga8Rh35Sb16", "electron_barrier_eV": 0.59, "hole_barrier_eV": 0.26, "interface_energy_J_per_m2": -1.59, "k_mesh": [4, 4, 1], "largest_force_eV_per_angstrom": 0.032, "relaxation_settled": true, "thickest_mixed_layer_angstrom": 4.0, "contact_atoms": 35, "contact_atoms_over_3.6_angstrom_from_the_semiconductors": 9, "structure_from_the_learned_potential": {"lattice_angstrom": [[4.358, 4.358, 0.0], [-4.358, 4.358, 0.0], [0.302, -2.89, 36.848]], "species": ["Rh", "Rh", "Rh", "Rh", "Rh", "Al", "Al", "Al", "Rh", "Rh", "Rh", "Rh", "Al", "Sb", "Sb", "Ga", "Ga", "Sb", "Sb", "Al", "Al", "Sb", "Sb", "Ga", "Ga", "Sb", "Sb", "Al", "Al", "Sb", "Sb", "Ga", "Ga", "Sb", "Sb", "Al", "Al", "Sb", "Sb", "Ga", "Rh", "Rh", "Sb", "Sb", "Rh", "Rh", "Rh", "Rh", "Al", "Al", "Ga", "Rh", "Rh", "Rh", "Rh", "Rh", "Rh", "Rh", "Rh", "Rh", "Rh", "Rh", "Rh", "Rh", "Rh", "Rh", "Rh", "Rh", "Rh", "Rh", "Rh"], "cartesian_positions_angstrom": [[0.216, 0.96, -13.687], [1.958, 6.24, -13.588], [1.098, 3.616, -13.542], [-0.659, 7.077, -13.581], [-1.543, 4.407, -13.55], [-2.491, 6.163, -12.004], [0.195, 5.38, -11.929], [2.981, 4.521, -11.927], [-0.646, 2.561, -11.636], [-3.399, 3.576, -11.478], [1.266, 3.848, -10.224], [-1.368, 4.755, -10.07], [-3.714, 5.684, -9.781], [2.191, 6.409, -9.607], [-0.792, 7.235, -9.491], [-0.008, 0.293, -7.567], [0.05, 4.26, -8.001], [2.179, 4.358, -6.152], [-2.179, 4.358, -6.152], [2.179, 2.179, -4.608], [2.179, 6.537, -4.608], [0.0, 6.537, -3.064], [0.0, 2.179, -3.064], [0.0, 0.0, -1.532], [0.0, 4.358, -1.532], [2.179, 4.358, 0.0], [-2.179, 4.358, 0.0], [2.179, 2.179, 1.544], [2.179, 6.537, 1.544], [0.0, 6.537, 3.088], [0.0, 2.179, 3.088], [0.0, 0.0, 4.62], [0.0, 4.358, 4.62], [2.179, 4.358, 6.152], [-2.179, 4.358, 6.152], [2.303, 2.21, 7.701], [2.16, 6.502, 7.689], [0.028, 2.368, 9.095], [0.055, 6.329, 9.397], [-2.529, 4.412, 10.183], [3.819, 4.432, 10.31], [-0.267, 4.203, 11.044], [-1.44, 1.944, 11.865], [2.057, 3.187, 11.908], [0.29, 6.877, 12.225], [-2.74, 4.987, 12.56], [0.233, 2.583, 13.812], [1.552, 5.007, 13.815], [3.998, 4.276, 14.076], [-0.993, 5.78, 14.079], [-2.155, 3.229, 14.24], [-2.963, 5.124, 15.702], [2.248, 3.31, 15.78], [0.479, 6.797, 15.825], [-0.308, 4.182, 15.881], [-1.23, 1.547, 15.893], [1.402, 5.045, 17.691], [0.529, 2.406, 17.691], [3.999, 4.159, 17.673], [-1.24, 5.923, 17.686], [-2.1, 3.372, 17.669], [-0.352, 4.169, 19.558], [-1.236, 1.581, 19.523], [2.275, 3.32, 19.541], [-2.973, 5.052, 19.541], [0.513, 6.79, 19.518], [-2.064, 3.301, 21.399], [1.394, 5.066, 21.375], [0.517, 2.441, 21.401], [4.024, 4.19, 21.384], [-1.274, 5.938, 21.39]]}, "structure_relaxed_in_r2scan": {"lattice_angstrom": [[4.358, 4.358, 0.0], [-4.358, 4.358, 0.0], [0.26, -2.879, 36.768]], "species": ["Rh", "Rh", "Rh", "Rh", "Rh", "Al", "Al", "Al", "Rh", "Rh", "Rh", "Rh", "Al", "Sb", "Sb", "Ga", "Ga", "Sb", "Sb", "Al", "Al", "Sb", "Sb", "Ga", "Ga", "Sb", "Sb", "Al", "Al", "Sb", "Sb", "Ga", "Ga", "Sb", "Sb", "Al", "Al", "Sb", "Sb", "Ga", "Rh", "Rh", "Sb", "Sb", "Rh", "Rh", "Rh", "Rh", "Al", "Al", "Ga", "Rh", "Rh", "Rh", "Rh", "Rh", "Rh", "Rh", "Rh", "Rh", "Rh", "Rh", "Rh", "Rh", "Rh", "Rh", "Rh", "Rh", "Rh", "Rh", "Rh"], "cartesian_positions_angstrom": [[0.249, 0.936, -13.62], [1.999, 6.208, -13.559], [1.128, 3.597, -13.465], [-0.62, 7.058, -13.564], [-1.513, 4.414, -13.508], [-2.433, 6.152, -11.984], [0.244, 5.374, -11.906], [3.024, 4.49, -11.9], [-0.662, 2.565, -11.594], [-3.34, 3.542, -11.446], [1.304, 3.761, -10.242], [-1.327, 4.742, -10.069], [-3.737, 5.586, -9.82], [2.197, 6.319, -9.529], [-0.745, 7.215, -9.446], [-0.02, 0.283, -7.543], [0.106, 4.275, -7.995], [2.179, 4.358, -6.152], [-2.179, 4.358, -6.152], [2.179, 2.179, -4.608], [2.179, 6.537, -4.608], [0.0, 6.537, -3.064], [0.0, 2.179, -3.064], [0.0, 0.0, -1.532], [0.0, 4.358, -1.532], [2.179, 4.358, 0.0], [-2.179, 4.358, 0.0], [2.179, 2.179, 1.544], [2.179, 6.537, 1.544], [0.0, 6.537, 3.088], [0.0, 2.179, 3.088], [0.0, 0.0, 4.62], [0.0, 4.358, 4.62], [2.179, 4.358, 6.152], [-2.179, 4.358, 6.152], [2.343, 2.211, 7.712], [2.156, 6.514, 7.69], [0.038, 2.343, 9.086], [0.082, 6.307, 9.416], [-2.557, 4.392, 10.175], [3.78, 4.427, 10.284], [-0.3, 4.154, 11.062], [-1.468, 1.92, 11.87], [2.043, 3.185, 11.901], [0.263, 6.839, 12.171], [-2.724, 4.965, 12.542], [0.24, 2.54, 13.789], [1.523, 5.014, 13.822], [3.997, 4.265, 14.06], [-1.02, 5.808, 14.083], [-2.146, 3.231, 14.25], [-2.978, 5.101, 15.71], [2.251, 3.286, 15.738], [0.478, 6.786, 15.827], [-0.325, 4.181, 15.834], [-1.226, 1.534, 15.856], [1.392, 5.043, 17.676], [0.525, 2.404, 17.662], [3.985, 4.158, 17.651], [-1.247, 5.913, 17.669], [-2.098, 3.352, 17.652], [-0.365, 4.158, 19.531], [-1.228, 1.569, 19.496], [2.272, 3.309, 19.519], [-2.974, 5.043, 19.516], [0.511, 6.795, 19.496], [-2.089, 3.296, 21.363], [1.393, 5.057, 21.338], [0.516, 2.426, 21.37], [4.02, 4.181, 21.354], [-1.267, 5.922, 21.351]]}}], "notes_on_the_results": {"notes": ["in its cell the two crystals have mixed, so the interface isn't abrupt: the barrier there is that of the mixed layer found, and not of the contact's own crystal and face, and the interface energy includes the heat of that reaction, as far as this thin cell and short search let it go", "the search could add or remove atoms at the chemical potentials given, as if from a reservoir, and the interface energy includes what that gained; had the two crystals been their only source, with pure elements left over or the alloy's proportions shifted, the same cells would give −1.39 J/m², or less if those elements reacted in turn", "along (001) this ordered alloy is a stack of pure planes, and the search tried only three of each face's four endings, so which parent compound's layer meets the contact, and a surplus of up to a plane, may come from that limit or from only a slight preference"]}, "run_times": ["structure search with the learned potential PET-MAD, 4 runs (71 to 193 atoms): 316 to 1,044 s each on 16 vCPUs (AMD EPYC, Intel Xeon).", "r²SCAN relaxation in our DFT code (71 atoms): 82 s on 16 vCPUs (AMD EPYC).", "r²SCAN single point in our DFT code (71 atoms): 152 s on 16 vCPUs (AMD EPYC)."]}